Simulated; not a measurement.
{"formula": "Ca2CdNpO6", "space_group": "R3", "property": "band gap", "method": {"name": "HSE06, without phonons or spin–orbit coupling", "program": "our DFT code", "known_error": "We have no test on such magnets, and in our tests on four magnetic dioxides of actinides HSE06 missed the measured gap by 0.3 eV on average."}, "notes": ["Whether the gap is direct is judged in the zone of the magnetic cell, which is twice as large as the crystal's primitive cell and folds its bands.", "Spin–orbit coupling, which is left out, splits a partly filled f shell, and may change this gap markedly.", "The remaining notes are on the crystal's structure and ground state.", "A partly filled 5f shell has several states in r²SCAN, and a calculation can end in one that is up to 0.1 eV per atom above the lowest, with another gap and another ranking of the magnetic orders.", "The ground state's moments on neptunium are the spins alone, without the orbital moments that spin–orbit coupling brings. The real moments on neptunium, and their order, may be quite different, or they may vanish.", "r²SCAN puts the filled 5f levels of neptunium too high and the empty ones too low, so the real gap may be much wider than r²SCAN's, as it was by 1.5 to 2 eV in our tests of three dioxides.", "r²SCAN can choose the wrong magnetic order, or give one to a crystal that really has none."], "caution": "The crystal's structure or ground state is in some doubt; see the notes after the results.", "values": {"band_gap_eV": 3.82, "gap_type": "indirect", "least_direct_gap_eV": 3.93, "band_gap_with_spin_orbit_eV": null}, "structure": {"cell": {"a": 5.775, "c": 14.805}, "sites": [["Ca", "3a", 0, 0, 0], ["Ca", "3a", 0, 0, 0.4922], ["Cd", "3a", 0, 0, 0.2175], ["Np", "3a", 0, 0, 0.7088], ["O", "9b", 0.0012, 0.3866, 0.4457], ["O", "9b", 0.0681, 0.6928, 0.2876]], "relaxed_in": "r²SCAN", "starting_structure": "a calculated one from the Alexandria database"}, "ground_state": {"method": "r²SCAN", "program": "our DFT code", "energy_above_hull_meV_per_atom": 30, "band_gap_eV": 2.14, "band_gap_with_spin_orbit_eV": 1.9, "magnetic_order": "antiferromagnetic", "kind_of_order_is_decided_in_this_method": false}, "repeats": [{"of": "relaxation and ground state", "report": ["Where the record gives no value, any figure that this repeat has for it isn't a value either.", "VASP relaxed Ca₂CdNpO₆ again in r²SCAN, from our DFT code's structure but with its own starting spins, with VASP's own PAW files and energies of the elements. Our DFT code's values are in brackets.", "It has space group R3, with a = 5.771 Å (5.775 Å), c = 14.802 Å (14.805 Å), and no atom shifted by more than 0.002 Å within the cell.", "Formation energy: −2.889 eV per atom (−2.863).", "Volume: 14.23 Å³ per atom (14.25).", "Gap in HSE06: 3.63 eV (3.82).", "Gap in r²SCAN: 2.03 eV (2.14).", "Net moment: 1.00 μB per formula unit (0.00).", "Largest site moment: 1.03 μB (1.03).", "In r²SCAN the two codes' formation energies differed by 0.02 to 0.12 eV per atom in over a third of the compounds of Ce and U to Cm that were tested. The cause may lie in their PAW files, or in f electrons that settle in different orbitals, which neither code searches for.", "Magnetism: undecided, since the lowest states are too close to rank with confidence. One has opposed spins and no net moment, and the results here are for another, which is ferromagnetic, with a net moment of 1.00 μB per formula unit (μ₀M = 0.082 T). The moments within atomic spheres, whose radii are about 0.4 of each atom's shortest bond and so grow with it, are Np 1.03, O1 −0.05, O2 −0.05 μB.", "No state is clearly lower than this one, of those found from six collinear starts. On the structure relaxed from parallel spins, rougher runs with fewer k-points give the states these energies in meV per Np, by the share of Np–Np pairs that are opposed: none at 5.77 Å and all at 5.95 Å, −0.8; parallel, 0; 2/3 at 5.77 Å and 1/3 at 5.95 Å, +0.8; 2/3 at 5.77 Å and half at 5.95 Å, +1.1. With the full k-points, and relaxed only where that promised a gain, the best other state lies 0.5 meV per Np lower. That is within these runs' error, and here parallel spins are shown. The gap depends on the order: in r²SCAN and on the same k-points, the other state, with opposed spins and no net moment, has a gap that is 0.12 eV wider. The list leaves out further states, from +2.6 up."], "run_times": {"this_calculation": ["The learned potential PET-OMat, finite-difference Hessian to precondition DFT's relaxation (10 atoms): 14 s on 4 vCPUs (AMD EPYC)."]}}], "notes_on_the_results": {"notes": ["HSE06 with spin–orbit coupling isn't set up here for magnets. The change that the coupling makes in r²SCAN would leave a gap of 3.57 eV, but what it does to this partly filled shell there needn't hold in HSE06.", "The remaining notes are on the crystal's structure and ground state.", "The magnetic order is undecided, since the lowest states are too close to rank with confidence.", "The gap depends on the order: in r²SCAN and on the same k-points, another state, with a net moment of 1.0 μB per formula unit, has a gap that is 0.11 eV narrower."]}, "run_times": {"this_property": ["Our DFT code, HSE06 single point with band energies, 2 runs (20 atoms, 32 k-points, bands at 1 k-point, spin-polarised): 3.1 to 3.9 min each on 16 vCPUs (Intel Xeon).", "Our DFT code, PBEsol+U single point, 2 runs (20 atoms, 16 k-points, spin-polarised): 19 to 31 s each on 4 vCPUs (Intel Xeon).", "Our DFT code, PBEsol+U search for the lowest filling of the orbitals (20 atoms, 16 k-points, spin-polarised, light settings): 24 s on 4 vCPUs (Intel Xeon).", "Together these used 2.0 vCPU-hours."]}}